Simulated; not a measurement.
{"what": "The passage of one Br atom through graphene with a 21.8° tilt boundary of pentagons and heptagons.", "series": ["Non-metal atoms through graphene with a 21.8° tilt boundary of pentagons and heptagons (the atom changes)", "Br atoms through openings in graphene (the opening changes)"], "method": "Plane-wave PAW DFT in VASP 6.6.1, with Gaussian smearing of 0.05 eV, and a correction of the energy for the cell's dipole. Structures, and every value that names no other method, are from r²SCAN+rVV10 on a shifted 2×2 k-mesh, at its own lattice constant. Structures, paths and vibrations are on quicker settings (450 eV, coarser grids and softer datasets), and the values under energies are single points at 500 eV. At each minimum and top the next lower total moment was tried too. So was the next higher, if the free guest and the empty sheet have that much, if moments were opposed, or if the gap for turning a spin was under 1.2 eV. Where a low-lying state had two or more unpaired electrons on separate atoms, one start with those opposed was tried as well. The values of HSE06+D3(BJ), rev-vdW-DF2, RPBE+D3(0) are single points at those structures, from r²SCAN+rVV10's lowest spin state and any of another total within 0.4 eV, and not their own minima or saddles. D3 is added by the library dftd3, with no three-body term. Each value under energies includes the change that r²SCAN+rVV10 gave on a shifted 4×4 k-mesh. The periodic cell is neutral, with one guest, and the sheet free-standing, with no substrate or field. Spin is collinear, with no spin–orbit coupling. Energies are static, with no zero-point or thermal terms, except where they say so.", "search": "The learned potential PET-MAD-S 1.6 proposed the structures: it dropped the atom on up to ten spots of each face (or of one, where they're alike) and put it at 16 random places in the sheet, all within 2.3 Å of the defect's middle, and relaxed 14 ways through, of which 1 had its minima relaxed in DFT. The minima and tops given here were then relaxed in r²SCAN+rVV10, with every atom free and the cell fixed, by our own optimiser. A hop's images were roughly relaxed across it, each with a spring to its proposed place, and its saddle was then converged with no spring. A saddle's order was tested only in the guest's own vibrations. The atom was also dropped into the widest channel in r²SCAN+rVV10 itself, and straight over the potential's best landing if that lay within the sheet and no other drop had reached it. The path is the lowest over all those hops, which may be joined through copies by symmetry. Hops that looked far lower than the highest weren't climbed. No path was tried on which the atom stays behind in place of one of the sheet's, or carries one away, so a lower route may exist.", "lab_check": "This kind missed its only measured barrier: r²SCAN+rVV10 gives 4.2 eV for H through flat graphene, four times the 1.0 eV that one lab infers for it (Sun et al., arXiv:1912.09220), perhaps of another process. H's binding to graphene is within 3% of a value inferred from its lifetime on graphite, and Si's bond in graphene's vacancy within 4% of its imaged length. Six of seven observed sites or moments are right. The exception is H on h-BN, which is seen on B in a thin film, and here rests unbonded. Nothing is checked for the chalcogenides, or for a barrier at a defect.", "known_errors": "The search can miss a lower path or minimum. Two random cases that were searched again, harder and from another seed, gave the same within 1 meV, which is too few to say how often. The cell's size is still untested for atoms. The other functionals are at the main one's lattice constant, so part of their spread is strain. In graphene and h-BN, RPBE gains about 0.8 eV for each Å by which the sheet's bonds lengthen in all, which can be most of a low barrier, and rev-vdW-DF2 a third of that. ", "definitions": "A minimum counts if the guest has pulled none of the sheet's atoms from its place and lies within 3.1 Å of the defect's axis, or else only where no other was found. A landing is the lowest such one that an atom dropped from that side relaxed into, which can lie within the sheet, or any lower one on the paths at over 0.5 Å from the middle on that side, if the way from there has the same top. A barrier is the path's top over that landing, so it leaves out the energy to get away again afterwards. The binding energy is the free atom's and the empty sheet's, less that of the deepest minimum that counts, which needn't lie on the path. A height is over the sheet's middle plane, as that lies about the atom. ", "doubts": ["Some of these results are doubtful; see the notes after them."], "empty_sheet": {"cell": "C96", "lattice_constant_A": 2.456, "faces_are_alike": true, "widest_straight_channel_radius_to_the_nuclei_A": 1.54, "cell_moment_muB": 0, "about": "The cell holds two opposed boundaries, 9.7 Å apart. Its sides were relaxed beforehand in another program (our DFT code), and scaled to this lattice constant."}, "free_atom_moment_muB": {"r²SCAN+rVV10": 1.0, "HSE06+D3(BJ)": 1.0, "rev-vdW-DF2": 1.0, "RPBE+D3(0)": 1.0}, "outcome": "In r²SCAN+rVV10 the top lies 9.9 eV over the free atom, so a landed atom leaves the sheet more easily than it passes, unless leaving has as high a barrier, which wasn't calculated.", "energies": {"barrier_from_above_eV": {"r²SCAN+rVV10": 10.72, "HSE06+D3(BJ)": 11.02, "rev-vdW-DF2": 10.09, "RPBE+D3(0)": 9.85}, "binding_energy_eV": {"r²SCAN+rVV10": 0.79, "HSE06+D3(BJ)": 0.63, "rev-vdW-DF2": 0.9, "RPBE+D3(0)": 0.82}, "top_over_the_free_atom_eV": {"r²SCAN+rVV10": 9.93, "HSE06+D3(BJ)": 10.39, "rev-vdW-DF2": 9.18, "RPBE+D3(0)": 9.03}, "deepest_minimum_over_half_a_molecule_of_Br₂_eV": {"r²SCAN+rVV10": 0.37, "HSE06+D3(BJ)": 0.52, "rev-vdW-DF2": 0.33, "RPBE+D3(0)": 0.3}, "top_over_half_a_molecule_of_Br₂_eV": {"r²SCAN+rVV10": 11.09, "HSE06+D3(BJ)": 11.54, "rev-vdW-DF2": 10.42, "RPBE+D3(0)": 10.15}, "deepest_minimum_over_an_adatom_on_the_perfect_sheet_eV": {"r²SCAN+rVV10": -0.05, "HSE06+D3(BJ)": -0.04, "rev-vdW-DF2": -0.04, "RPBE+D3(0)": -0.01}, "top_over_an_adatom_on_the_perfect_sheet_eV": {"r²SCAN+rVV10": 10.67, "HSE06+D3(BJ)": 10.97, "rev-vdW-DF2": 10.04, "RPBE+D3(0)": 9.83}}, "the_guest's_vibrations_per_cm": {"about": "Harmonic, and negative where imaginary. The sheet is held still, so the top's lowest, which is taken as the one along the path, can be real. Those under about 100, or 200 for H, are within the noise.", "at_the_landing_from_above": [-14, 27, 65], "at_the_top": [-73, 314, 391]}, "what_zero_point_energy_would_add_to_the_barrier_eV": 0.03, "rates": {"about": "Passages a second of an atom at the upper landing, by harmonic transition-state theory with no tunnelling: the prefactor times exp(−barrier/kT). The prefactor has only the guest's own vibrations and zero-point energy, with the sheet held still and soft or imaginary modes taken as at least 50 cm⁻¹, so it's rough, by a factor of ten or more. It leaves out getting away on the far side, and the atom's leaving, pairing or etching the sheet by easier ways.", "at_25_C": {"log10_of_the_prefactor_per_s": 10.5, "log10_of_the_rate_per_s": {"r²SCAN+rVV10": -170.7, "HSE06+D3(BJ)": -175.8, "rev-vdW-DF2": -160.1, "RPBE+D3(0)": -156.0}, "spread_in_decades": 19.8}, "at_400_C": {"log10_of_the_prefactor_per_s": 10.6, "log10_of_the_rate_per_s": {"r²SCAN+rVV10": -69.7, "HSE06+D3(BJ)": -71.9, "rev-vdW-DF2": -65.0, "RPBE+D3(0)": -63.2}, "spread_in_decades": 8.8}}, "landing_from_above": {"height_A": 3.0, "nearest_neighbours_A": {"C": [3.02, 3.03]}, "moment_in_the_guest's_paw_sphere_muB": 0.27, "guest_bader_charge_e": -0.49, "largest_move_of_a_sheet_atom_A": 0.06, "cell_moment_muB": {"r²SCAN+rVV10": 0.98, "HSE06+D3(BJ)": 1.0, "rev-vdW-DF2": 0.9, "RPBE+D3(0)": 0.93}, "about_the_moments": "On the finer k-mesh r²SCAN+rVV10 gives the cell 0.64 μB, so these moments come partly from the coarser one."}, "top_of_the_path": {"height_A": -0.08, "nearest_neighbours_A": {"C": [1.9, 1.92, 1.94, 2.02]}, "moment_in_the_guest's_paw_sphere_muB": 0.0, "guest_bader_charge_e": 0.56, "largest_move_of_a_sheet_atom_A": 2.14, "sheet_bonds_opened": ["C–C from 1.44 to 2.78 Å", "C–C from 1.49 to 3.02 Å"], "cell_moment_muB": 0, "energy_of_deforming_the_sheet_alone_eV": 12.0}, "path": {"about": "From above to below, in r²SCAN+rVV10 on the quicker settings and the coarser mesh. Energies count from the landing from above, and the images' include the smearing's entropy. Images are only roughly relaxed, on springs, and can lie a few per cent over a saddle. Of two humps in a hop that mirror each other only one was climbed.", "steps": [{"minimum_eV": 0.0, "height_A": 3.0, "nearest_neighbours_A": {"C": [3.02, 3.03]}}, {"hop": "climbed", "top_eV": 10.71, "images_height_A": [3.0, 2.87, 2.6, 2.19, 1.82, 1.41, 1.08, 0.88, 0.54, -0.08, -0.5, -0.85, -1.23, -1.38, -1.69, -2.13, -2.54, -2.91], "images_eV": [0.0, 0.01, 0.3, 1.54, 4.95, 8.57, 10.4, 10.51, 10.7, 10.71, 10.44, 9.79, 9.59, 7.41, 4.87, 1.12, 0.18, 0.0], "images_cell_moment_muB": [1.0, 1.0, 1.0, 0.0, 0.0, 0.9, 0.0, 0.0, 0.0, 0.0, 0.0, 0.0, 1.0, 0.0, 0.0, 0.0, 1.0, 1.0]}, {"minimum_eV": 0.0, "height_A": -2.91, "nearest_neighbours_A": {"C": [3.02, 3.03]}}], "crosses_this_far_from_the_axis_A": 0.4}, "structures": {"about": "Cartesian positions in Å, from r²SCAN+rVV10, of the guest and then of 30 of the sheet's atoms about its way.", "cell": [[13.058, 0.0, 0.0], [0.0, 19.357, 0.0], [0.0, 0.0, 14.0]], "empty": ["C -3.27 2.38 0.03", "C -2.79 1.11 0.04", "C -5.03 0.00 0.03", "C -1.43 0.72 0.04", "C 0.95 1.39 0.03", "C -0.44 1.71 0.03", "C 5.10 -0.72 0.04", "C 1.84 2.52 0.02", "C 1.38 3.87 0.01", "C -2.31 3.41 0.01", "C -0.92 3.08 0.02", "C 0.00 4.16 0.01", "C 3.74 -1.11 0.04", "C 3.26 2.38 0.03", "C 3.26 -2.38 0.03", "C -2.31 -3.41 0.02", "C -4.69 -2.52 0.02", "C 2.89 0.00 0.04", "C 1.50 0.00 0.03", "C 3.74 1.11 0.04", "C 1.84 -2.52 0.02", "C -0.44 -1.71 0.03", "C 0.95 -1.39 0.03", "C -0.92 -3.08 0.02", "C 0.00 -4.16 0.01", "C 1.38 -3.87 0.01", "C -1.43 -0.72 0.04", "C -3.64 0.00 0.04", "C -2.79 -1.11 0.04", "C -3.27 -2.38 0.03"], "landing_from_above": ["Br -1.27 -0.01 2.96", "C -3.27 2.38 -0.01", "C -2.79 1.11 -0.01", "C -5.02 0.00 -0.01", "C -1.43 0.72 0.02", "C 0.95 1.38 -0.01", "C -0.44 1.71 -0.01", "C 5.10 -0.72 0.00", "C 1.84 2.52 -0.01", "C 1.38 3.87 0.00", "C -2.31 3.41 0.00", "C -0.92 3.08 -0.01", "C 0.00 4.16 -0.01", "C 3.74 -1.11 0.00", "C 3.26 2.38 0.00", "C 3.26 -2.38 -0.01", "C -2.31 -3.41 0.00", "C -4.69 -2.52 -0.01", "C 2.89 0.00 0.00", "C 1.50 0.00 0.00", "C 3.74 1.11 0.00", "C 1.84 -2.52 -0.01", "C -0.44 -1.71 -0.01", "C 0.95 -1.38 -0.01", "C -0.92 -3.08 -0.01", "C 0.00 -4.16 -0.01", "C 1.38 -3.87 -0.01", "C -1.43 -0.72 0.02", "C -3.63 0.00 -0.02", "C -2.79 -1.11 -0.01", "C -3.27 -2.37 -0.01"], "top_of_the_path": ["Br -0.07 -0.36 -1.06", "C -3.17 2.37 -0.11", "C -2.62 1.12 -0.54", "C -4.90 0.00 -0.58", "C -1.21 1.10 -0.56", "C 1.05 1.79 -0.12", "C -0.36 2.06 -0.10", "C 5.01 -0.70 -0.62", "C 1.96 2.76 0.24", "C 1.46 4.03 0.55", "C -2.28 3.46 0.23", "C -0.87 3.29 0.28", "C 0.05 4.31 0.56", "C 3.61 -1.06 -0.82", "C 3.33 2.46 0.12", "C 3.15 -2.40 -0.97", "C -2.45 -3.65 -1.02", "C -4.72 -2.56 -0.67", "C 2.83 0.15 -0.62", "C 1.51 0.57 -0.55", "C 3.74 1.18 -0.27", "C 1.77 -2.80 -1.29", "C -0.63 -2.40 -1.99", "C 0.73 -2.04 -1.85", "C -1.08 -3.59 -1.43", "C -0.07 -4.48 -0.97", "C 1.33 -4.13 -0.98", "C -1.53 -1.31 -1.91", "C -3.47 -0.02 -0.84", "C -2.79 -1.23 -1.32", "C -3.34 -2.51 -1.04"]}, "notes_on_the_results": {"doubts": ["1 of the proposed minima didn't relax in DFT, and could be lower."]}, "run_times": ["r²SCAN+rVV10 relaxations of the perfect sheet's unit in VASP, at eight lattice constants (2 atoms): 292 s on 8 vCPUs (AMD EPYC).", "r²SCAN+rVV10 relaxation in VASP, with any trials of other spin states, 8 runs (96 to 97 atoms): 1,248 to 23,695 s each on 16 vCPUs (AMD EPYC, Intel Xeon).", "a search for resting places and paths, by the learned potential PET-MAD-S 1.6 (97 atoms): 909 s on 8 vCPUs (Intel Xeon).", "r²SCAN+rVV10 relaxation of one image across its path, in VASP, 18 runs (97 atoms): 2,104 to 15,328 s each on 16 vCPUs (AMD EPYC, Intel Xeon).", "r²SCAN+rVV10 search for a saddle in VASP, with the guest's vibrations and any trials of other spin states there (97 atoms): 7,978 s on 16 vCPUs (Intel Xeon).", "single points in VASP, with any trials of other spin states, by r²SCAN+rVV10, rev-vdW-DF2, RPBE+D3(0), 3 runs (96 to 97 atoms): 6,090 to 16,640 s each on 16 vCPUs (AMD EPYC, Intel Xeon).", "single points in VASP, with any trials of other spin states, by r²SCAN+rVV10, HSE06+D3(BJ), 3 runs (96 to 97 atoms): 2,837 to 10,988 s each on 32 vCPUs (AMD EPYC, Intel Xeon).", "single points in VASP, with any trials of other spin states, by r²SCAN+rVV10 (96 atoms): 14,799 s on 16 vCPUs (Intel Xeon).", "the guest's vibrations by finite differences, in r²SCAN+rVV10, in VASP (97 atoms): 2,848 s on 16 vCPUs (Intel Xeon).", "single points in VASP, with any trials of other spin states, by r²SCAN+rVV10, rev-vdW-DF2, RPBE+D3(0), 2 runs (1 to 2 atoms): 257 to 617 s each on 8 vCPUs (AMD EPYC, Intel Xeon).", "single points in VASP, with any trials of other spin states, by r²SCAN+rVV10, HSE06+D3(BJ), 2 runs (1 to 2 atoms): 179 to 444 s each on 8 vCPUs (AMD EPYC).", "single points in VASP, with any trials of other spin states, by r²SCAN+rVV10 (1 atoms): 458 s on 8 vCPUs (AMD EPYC).", "r²SCAN+rVV10 relaxation in VASP, with any trials of other spin states (2 atoms): 178 s on 8 vCPUs (AMD EPYC)."]}